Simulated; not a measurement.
{"formula": "Li2CoGeS4", "space_group": "Pc", "property": "dielectric response", "method": {"name": "r²SCAN finite displacements for the vibrations and the Born charges, by forces and Berry phases, and HSE06 perturbation theory for the electronic permittivity, at 0 K, in its magnetic order", "program": "dft", "known_error": "In our tests of this method on magnetic insulators in which HSE06 gave a value, most of them with a U, the electronic permittivity was typically 5% from the measured one (12 crystals, whose mean errors reached 10%), and the static one typically 7% (15, many measured at room temperature, whose mean errors reached 21%)."}, "notes": ["Perturbation theory here doesn't take r²SCAN with spin, so the electronic permittivity is HSE06's, on the same structure.", "The indices and the reflectance, at normal incidence, hold well below the gap and above the vibrations, and the polarisability is by Clausius and Mossotti's relation. A single permittivity is a mean over directions, and the single index and the reflectance follow from the mean electronic permittivity. The principal indices are listed lowest first, and the birefringence is their spread.", "Tensors have x along a and y in the plane of a and b, and a Born tensor is that of the atom at its site's listed position, with a row for each direction of the field. An element's sites are numbered in the structure's order.", "The listed frequencies are harmonic, at Γ and transverse, with each degenerate set given once. Stability away from Γ wasn't calculated.", "The static permittivity is for a cell that keeps its shape, so it leaves out any part from a piezoelectric strain.", "The remaining notes are on the crystal's structure and ground state.", "r²SCAN can choose the wrong magnetic order, or give one to a crystal that really has none."], "caution": "The crystal's structure or ground state is in some doubt; see the notes after the results.", "values": {"static_permittivity": 6.88, "electronic_permittivity": 4.7, "ionic_permittivity": 2.18, "refractive_index": 2.17, "principal_refractive_indices": [2.131, 2.185, 2.186], "birefringence": 0.055, "reflectance_below_the_gap": 0.136, "electronic_polarisability_Å3_per_formula_unit": 20.9, "static_permittivity_tensor": [[7.08, 0, 0.13], [0, 6.97, 0], [0.13, 0, 6.59]], "electronic_permittivity_tensor": [[4.78, 0, 0.03], [0, 4.77, 0], [0.03, 0, 4.54]], "born_charges_e": [{"site": "Li1", "mean": 1.05, "tensor": [[1.05, -0.11, 0.1], [0.05, 0.96, -0.14], [-0.09, 0.04, 1.13]]}, {"site": "Li2", "mean": 1.01, "tensor": [[1.02, 0.07, -0.13], [-0.04, 0.95, -0.2], [0.13, 0.05, 1.07]]}, {"site": "Co", "mean": 1.53, "tensor": [[1.67, -0.22, 0.26], [-0.04, 1.57, 0.36], [-0.1, -0.18, 1.35]]}, {"site": "Ge", "mean": 2.95, "tensor": [[3.0, 0.26, -0.58], [-0.14, 3.09, 0.68], [0.63, -0.41, 2.75]]}, {"site": "S1", "mean": -1.59, "tensor": [[-2.14, 0.08, -0.16], [0.07, -1.17, -0.05], [-0.35, 0.21, -1.44]]}, {"site": "S2", "mean": -1.66, "tensor": [[-1.86, -0.16, 0.52], [-0.07, -1.34, 0.03], [0.16, 0.36, -1.78]]}, {"site": "S3", "mean": -1.65, "tensor": [[-1.35, -0.06, 0.18], [-0.17, -2.23, -0.17], [-0.07, -0.38, -1.37]]}, {"site": "S4", "mean": -1.64, "tensor": [[-1.39, -0.1, -0.19], [-0.01, -1.83, -0.46], [-0.32, -0.39, -1.7]]}], "infrared_active_frequencies_cm-1": [77, 80, 83, 99, 117, 122, 122, 133, 138, 150, 156, 166, 166, 171, 178, 197, 200, 254, 254, 283, 290, 296, 300, 306, 312, 320, 323, 336, 338, 346, 352, 354, 359, 359, 367, 369, 373, 374, 379, 381, 383, 385, 390, 395, 398], "permittivity_that_each_adds": [0.0, 0.0, 0.0, 0.0, 0.0, 0.01, 0.0, 0.01, 0.01, 0.04, 0.01, 0.01, 0.02, 0.04, 0.0, 0.02, 0.0, 0.0, 0.0, 0.0, 0.01, 0.05, 0.02, 0.02, 0.08, 0.19, 0.0, 0.0, 0.23, 0.05, 0.17, 0.0, 0.07, 0.1, 0.1, 0.03, 0.0, 0.16, 0.24, 0.12, 0.02, 0.01, 0.28, 0.03, 0.0], "other_optical_frequencies_cm-1": [], "highest_polar_longitudinal_frequency_cm-1": 445}, "structure": {"cell": {"a": 6.215, "b": 6.517, "c": 9.993, "beta": 128.37}, "sites": [["Li", "2a", 0, 0.1587, 0], ["Li", "2a", 0.2518, 0.331, 0.7559], ["Co", "2a", 0.7422, 0.3227, 0.2477], ["Ge", "2a", 0.494, 0.1767, 0.5021], ["S", "2a", 0.1271, 0.1913, 0.4937], ["S", "2a", 0.3919, 0.3198, 0.2673], ["S", "2a", 0.6178, 0.1478, 0.0121], ["S", "2a", 0.8394, 0.3428, 0.7341]], "relaxed_in": "r²SCAN", "starting_structure": "a calculated one from the Materials Cloud three-dimensional crystals database, as copied in the data set Massive Atomic Diversity"}, "ground_state": {"method": "r²SCAN", "program": "dft", "energy_above_hull_meV_per_atom": 0, "magnetic_order": "antiferromagnetic"}, "notes_on_the_results": {"notes": ["Of the 2.18 that the ions add to the mean permittivity, 0.28 comes from the vibration at 390 cm⁻¹ (kinetic energy 53% Li and 37% S), 0.24 from that at 379 cm⁻¹ (67% S and 27% Ge) and 0.23 from that at 338 cm⁻¹ (70% Li and 26% S). The lowest vibration that adds 0.1 or more is at 320 cm⁻¹ (78% Li and 19% S), and adds 0.19. The polar vibrations' mean frequency, weighted by what each adds and taken over inverse squares, is 332 cm⁻¹. That leaves out those under 166 cm⁻¹, which together add only 0.09.", "The lowest optical vibration's kinetic energy is 50% S, 31% Ge and 13% Co, and the highest one's 54% Li and 37% S.", "For comparison, the crystal was relaxed again and calculated wholly in PBEsol, with a U of 3.32 eV on Co. Its volume there is 1.3% smaller. Its gap on the k-mesh is then 1.74 eV. That gives a mean electronic permittivity of 5.68 and a static one of 7.83, with the lowest vibration at 71 cm⁻¹. That relaxation, and any run in PBEsol with phonons or Berry phases, count in this record's times, but not in its values.", "The remaining notes are on the crystal's structure and ground state.", "Without a U, the gap in r²SCAN of a compound with moments on an open d shell can be several times too narrow."]}, "run_times": {"this_property": ["r²SCAN finite-difference Γ-point phonons with their ground state (32 atoms, 24 k-points, spin-polarised): 15 min on 16 vCPUs (AMD EPYC).", "r²SCAN single point with Berry-phase polarisation, 49 runs (32 atoms, 45 k-points, spin-polarised): 20 to 57 s each on 16 vCPUs (AMD EPYC), summing to 38 min.", "HSE06 single point (32 atoms, 12 k-points, spin-polarised): 99 s on 16 vCPUs (AMD EPYC).", "HSE06 DFPT permittivity and Born charges with their ground state (32 atoms, 12 k-points, further k-points of its own for the field's response, spin-polarised): 14 min on 32 vCPUs (AMD EPYC).", "PBEsol+U single point, 2 runs (32 atoms, 18 k-points, spin-polarised): 28 to 44 s each on 4 vCPUs (Intel Xeon).", "PBEsol+U single point (32 atoms, 60 k-points, spin-polarised): 21 s on 16 vCPUs (AMD EPYC).", "PBEsol+U search for the lowest filling of the orbitals (32 atoms, 9 k-points, spin-polarised, light settings): 80 s on 4 vCPUs (Intel Xeon).", "PBEsol+U relaxation (32 atoms, 18 k-points, spin-polarised, 5 steps): 15 s on 16 vCPUs (AMD EPYC).", "PBEsol+U single point with band energies, 3 runs (32 atoms, 60 k-points, spin-polarised): from 33 s (bands at 20 k-points) to 61 s (bands at 66 k-points) on 16 vCPUs (AMD EPYC), summing to 2.4 min.", "PBEsol+U DFPT Γ-point phonons, permittivity and Born charges with their ground state (32 atoms, 32 k-points, further k-points of its own for the field's response, spin-polarised): 4.7 min on 16 vCPUs (AMD EPYC).", "Together these used 24 vCPU-hours."]}}